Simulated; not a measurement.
{"formula": "Mn2FeZnC", "space_group": "P4/mmm", "property": "Bader charges", "method": {"name": "r²SCAN, with Bader's analysis of the density", "program": "our DFT code", "known_error": "In our tests on over 100 crystals, our DFT code's and VASP's mean charges of an element differed by 0.01 e in the median, and by about 0.3 e at most, in perchlorates, where our DFT code's match a calculation with all the electrons."}, "notes": ["Sites are numbered by element in the order of the structure's list, and are given only where an element's atoms differ by 0.05 e or more.", "A range is over the atoms of one site, which the magnetic order or its distortion makes unlike.", "A Bader charge is not an oxidation state: in a salt it's usually smaller, and in an alloy it also counts how the atoms share the space.", "Our own script averages the atoms' charges, and gives any maximum of the density on a bond between two like atoms of a non-metal or metalloid to those atoms.", "Electrons between the atoms, as in an electride, count as an atom's unless the density has a maximum there.", "The remaining notes are on the crystal's structure and ground state.", "r²SCAN puts the magnetic metals Cr, Fe and Co too low in energy beside many of their compounds, so one that has been made can seem unstable, most of all where that element is among its competing phases.", "r²SCAN can give a metal moments that are too large, or that the real one lacks, and can choose the wrong order."], "caution": "The crystal's structure or ground state is in some doubt; see the notes after the results.", "values": {"mean_charges_e": {"Mn": 0.74, "Fe": 0.41, "Zn": -0.25, "C": -1.64}, "charges_of_unlike_sites_e": {"C": {"from": -1.66, "to": -1.61}}, "mean_basin_volumes_Å3": {"Mn": 11.3, "Fe": 11.8, "Zn": 15.3, "C": 10.0}}, "structure": {"cell": {"a": 3.987, "c": 3.759}, "sites": [["Mn", "2e", 0, 0.5, 0.5], ["Fe", "1a", 0, 0, 0], ["Zn", "1c", 0.5, 0.5, 0], ["C", "1b", 0, 0, 0.5]], "relaxed_in": "r²SCAN", "starting_structure": "a calculated one from the Alexandria database"}, "ground_state": {"method": "r²SCAN", "program": "our DFT code", "energy_above_hull_meV_per_atom": 38, "magnetic_order": "antiferromagnetic"}, "notes_on_the_results": {"notes": ["The remaining notes are on the crystal's structure and ground state.", "In its magnetic order, a distortion strains the crystal by up to 0.9% and shifts atoms by up to 0.08 Å, which is averaged out in the structure that is given."]}, "run_times": {"this_property": ["Our DFT code, r²SCAN single point with Bader charges (20 atoms, 405 k-points, spin-polarised): 67 s on 16 vCPUs (AMD EPYC)."]}}